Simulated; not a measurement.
{"material": "amorphous In₅₃Sn₂₇Zn₂₀ oxide", "family": "amorphous oxide semiconductors", "design": {"base": "In", "second": "Zn", "second_percent": 20, "third": "Sn", "third_percent": 27, "fourth": null, "fourth_percent": 0}, "nominal_atomic_percent": {"In": 20.91, "O": 60.55, "Sn": 10.65, "Zn": 7.89}, "method": "One cell of this glass, which learned potentials quenched from the melt and DFT then relaxed. One cell's values scatter about the glass's. Springs kept the hot anions from pairing. So fast a quench leaves more disorder than a real glass has, and the composition may really crystallise or unmix. VASP then calculated the cells in r²SCAN+rVV10 at one k-point, without spin. A cell counts as relaxed if no force is over 0.15 eV/Å. A learned potential proposes how the ions follow a strain or a field, and directions in which it slides are pinned. That can leave one cell's modulus a fifth too high. The moduli are Voigt's averages, an upper bound. Neighbours are counted within 1.32 times the cation's usual distance to its three nearest anions, and their means are over the cations. The mean bond length averages each kind of bond's median. The formation energy is from the elements' crystals and molecules, whose runs had their own cutoff and k-meshes, with no correction. The electrons' responses are plain r²SCAN's. The spectrum is of independent electrons on a finer mesh, with the empty bands raised by HSE06's shift. Tauc's line is fitted where α is 30,000 to 200,000 per cm, and no gap is given where it ends well below the cells' lowest transitions. The index is at 633 nm, from ε∞ in a finite field, with that spectrum's dispersion.", "check_against_measurements": {"summary": "Against measurements on dense films and bulk glasses of oxides and oxynitrides, this method's mean error, and its root-mean-square error in a change, were: density 1% low and 5% (45 cases); Young's modulus 18% low and 21% (29 cases); index 1% high and 3% (34 cases); dielectric constant κ 3% low and 37% (76 cases); Tauc gap 13% low and 23% (31 cases, and 1 with no value). Over amorphous materials of all sorts, they were 1% high and 2% for 50 bond lengths, and 1% high and 13% for 53 coordination numbers. No formation energy or thermal conductivity was compared.", "properties": {"density": {"bar": "met", "least_change_taken_as_resolved": "12%"}, "Young's modulus": {"bar": "missed, with an error in a change of 21% (23% among films), against a bar of 11% and 64% for predicting no change", "least_change_taken_as_resolved": "26%"}, "refractive index": {"bar": "missed, with an error in a change of 4.1% among films, against a bar of 3.5% and 19% for predicting no change", "least_change_taken_as_resolved": "7%"}, "dielectric constant κ": {"bar": "missed, with an error in a change of 37% (45% among films), against a bar of 15% and 90% for predicting no change", "least_change_taken_as_resolved": "57%"}, "mean bond length": {"bar": "missed, with an error in a change of 2.7% among films, against a bar of 2% and 22% for predicting no change", "least_change_taken_as_resolved": "4%"}, "mean coordination number": {"bar": "missed, with an error in a change of 13% (15% among films), against a bar of 10% and 69% for predicting no change", "least_change_taken_as_resolved": "17%"}}}, "atoms_in_the_cell": {"In": 22, "O": 63, "Sn": 11, "Zn": 8}, "density_g_per_cm3": 6.603, "youngs_modulus_gpa": 121.712, "mean_coordination": 5.366, "mean_bond_length_angstrom": 2.107, "formation_energy_ev_per_atom": -1.758, "bulk_modulus_gpa": 120.264, "shear_modulus_gpa": 45.711, "failures": [], "structure_from_the_learned_potential": {"cubic_cell_side_angstrom": 11.07, "positions_angstrom": {"In": [[3.693, 9.253, 2.639], [4.746, 0.569, 8.247], [4.818, 9.611, 5.766], [10.287, 3.972, 4.108], [7.038, 9.212, 2.676], [1.51, 5.797, 7.157], [7.671, 1.382, 5.568], [5.343, 6.041, 2.331], [1.67, 8.234, 10.091], [2.069, 2.436, 8.862], [10.483, 0.054, 9.86], [5.289, 3.876, 7.169], [3.292, 3.457, 1.991], [9.245, 0.88, 1.918], [8.25, 2.551, 9.967], [4.719, 7.05, 8.477], [10.306, 8.262, 7.62], [1.497, 6.115, 2.804], [7.735, 10.263, 8.034], [3.803, 6.392, 5.086], [1.538, 10.604, 7.128], [5.946, 0.736, 0.228]], "O": [[5.295, 10.248, 3.756], [3.87, 2.251, 7.253], [6.961, 9.946, 0.732], [0.083, 9.365, 5.902], [10.551, 6.119, 7.6], [8.88, 10.88, 6.2], [4.755, 4.94, 8.836], [5.786, 6.658, 4.331], [0.063, 7.787, 0.353], [9.877, 4.659, 0.302], [8.33, 7.47, 1.512], [8.19, 8.307, 4.305], [1.236, 3.22, 4.16], [5.946, 10.305, 9.417], [9.887, 10.165, 1.0], [7.157, 4.971, 2.187], [9.233, 3.949, 8.609], [10.557, 5.674, 3.013], [6.302, 7.409, 9.889], [9.019, 6.595, 9.968], [5.109, 2.619, 1.292], [0.658, 0.874, 8.396], [0.645, 3.612, 9.939], [1.254, 10.186, 10.965], [8.718, 5.641, 5.256], [1.534, 6.38, 5.012], [3.208, 3.351, 10.456], [8.188, 10.832, 3.421], [10.666, 0.459, 3.597], [5.327, 8.073, 1.791], [10.117, 1.72, 0.018], [1.129, 8.772, 8.19], [3.223, 0.836, 9.612], [5.697, 7.976, 6.704], [10.031, 2.826, 2.409], [6.204, 0.04, 6.673], [7.159, 4.359, 10.519], [10.786, 8.634, 3.417], [5.953, 2.105, 9.636], [1.591, 3.725, 7.152], [9.344, 2.913, 5.565], [8.265, 8.142, 7.191], [2.148, 7.934, 1.978], [4.405, 5.277, 0.617], [6.612, 2.184, 3.981], [3.453, 2.033, 3.698], [1.586, 4.603, 1.331], [3.497, 5.379, 3.149], [3.279, 6.759, 7.081], [1.711, 1.878, 1.512], [4.305, 10.49, 0.857], [8.607, 0.791, 9.031], [1.869, 0.94, 5.508], [7.618, 1.81, 0.947], [1.956, 10.477, 2.701], [7.06, 2.907, 6.936], [1.414, 6.133, 9.482], [3.547, 10.223, 7.214], [3.298, 8.505, 4.621], [3.743, 8.109, 10.052], [6.987, 5.637, 7.26], [4.07, 4.327, 5.575], [9.427, 9.35, 9.238]], "Sn": [[7.251, 7.049, 5.692], [8.179, 5.672, 0.592], [9.685, 10.03, 4.581], [0.17, 3.189, 0.823], [8.53, 4.296, 6.779], [2.667, 2.856, 5.653], [10.559, 5.242, 9.5], [5.412, 8.927, 10.891], [1.448, 1.195, 3.514], [0.56, 9.293, 1.645], [5.175, 3.811, 10.502]], "Zn": [[6.88, 3.054, 2.287], [1.332, 8.328, 4.816], [2.545, 5.149, 10.683], [9.395, 7.122, 3.222], [5.118, 1.106, 3.689], [9.289, 8.478, 11.044], [7.665, 6.899, 8.658], [2.648, 0.417, 0.288]]}}, "structure_relaxed_by_dft": {"cubic_cell_side_angstrom": 11.048, "positions_angstrom": {"In": [[3.687, 9.242, 2.629], [4.742, 0.568, 8.228], [4.815, 9.591, 5.745], [10.262, 3.971, 4.111], [7.028, 9.186, 2.665], [1.496, 5.796, 7.134], [7.672, 1.381, 5.57], [5.333, 6.032, 2.326], [1.668, 8.219, 10.084], [2.057, 2.434, 8.84], [10.46, 0.052, 9.833], [5.288, 3.873, 7.157], [3.28, 3.445, 1.995], [9.219, 0.879, 1.919], [8.235, 2.544, 9.945], [4.711, 7.032, 8.465], [10.284, 8.246, 7.605], [1.489, 6.111, 2.783], [7.717, 10.236, 8.015], [3.791, 6.378, 5.069], [1.537, 10.584, 7.116], [5.934, 0.735, 0.233]], "O": [[5.295, 10.225, 3.734], [3.87, 2.251, 7.231], [6.963, 9.93, 0.721], [0.083, 9.344, 5.892], [10.513, 6.101, 7.581], [8.872, 10.849, 6.199], [4.749, 4.931, 8.824], [5.78, 6.66, 4.32], [0.049, 7.762, 0.352], [9.842, 4.648, 0.312], [8.289, 7.467, 1.516], [8.181, 8.29, 4.305], [1.236, 3.221, 4.145], [5.939, 10.261, 9.383], [9.855, 10.14, 1.017], [7.151, 4.968, 2.189], [9.22, 3.945, 8.607], [10.534, 5.657, 2.997], [6.295, 7.364, 9.903], [9.003, 6.586, 9.948], [5.099, 2.604, 1.305], [0.641, 0.884, 8.368], [0.642, 3.609, 9.921], [1.243, 10.172, 10.945], [8.696, 5.61, 5.234], [1.52, 6.361, 4.993], [3.196, 3.334, 10.447], [8.162, 10.81, 3.421], [10.642, 0.45, 3.592], [5.315, 8.059, 1.782], [10.103, 1.71, 0.017], [1.125, 8.764, 8.186], [3.2, 0.82, 9.572], [5.688, 7.963, 6.701], [9.999, 2.82, 2.415], [6.192, 0.043, 6.643], [7.135, 4.345, 10.505], [10.773, 8.606, 3.41], [5.93, 2.091, 9.611], [1.586, 3.723, 7.13], [9.36, 2.894, 5.582], [8.25, 8.121, 7.167], [2.158, 7.918, 1.939], [4.399, 5.278, 0.608], [6.624, 2.187, 3.981], [3.454, 2.027, 3.693], [1.579, 4.594, 1.328], [3.488, 5.366, 3.135], [3.277, 6.733, 7.064], [1.699, 1.872, 1.515], [4.294, 10.471, 0.85], [8.587, 0.793, 8.995], [1.863, 0.94, 5.504], [7.601, 1.808, 0.941], [1.948, 10.45, 2.706], [7.061, 2.9, 6.935], [1.412, 6.129, 9.454], [3.543, 10.204, 7.188], [3.292, 8.486, 4.604], [3.735, 8.098, 10.026], [6.974, 5.62, 7.243], [4.079, 4.32, 5.55], [9.403, 9.327, 9.223]], "Sn": [[7.24, 7.031, 5.679], [8.148, 5.671, 0.581], [9.662, 10.001, 4.575], [0.16, 3.186, 0.828], [8.533, 4.285, 6.778], [2.67, 2.854, 5.636], [10.541, 5.24, 9.495], [5.404, 8.905, 10.869], [1.442, 1.189, 3.514], [0.552, 9.276, 1.641], [5.158, 3.798, 10.482]], "Zn": [[6.881, 3.056, 2.289], [1.323, 8.313, 4.794], [2.547, 5.15, 10.66], [9.374, 7.102, 3.209], [5.128, 1.107, 3.665], [9.236, 8.477, 11.031], [7.648, 6.893, 8.638], [2.637, 0.431, 0.283]]}}, "run_times": ["melt and quench on the learned potential PET-MAD-S 1.6 (with VASP's single points, to correct its pressure), 6 runs (96 to 104 atoms): 2,592 to 7,204 s each on 16 vCPUs (AMD EPYC, Intel Xeon).", "r²SCAN+rVV10 relaxation in VASP, 6 runs (96 to 104 atoms): 1,269 to 22,778 s each on 16 vCPUs (AMD EPYC).", "r²SCAN response to a field in VASP, 4 runs (96 to 104 atoms): 1,244 to 2,513 s each on 16 vCPUs (AMD EPYC, Intel Xeon).", "r²SCAN+rVV10 force constants in VASP, 4 runs (96 to 104 atoms): 1,659 to 2,636 s each on 16 vCPUs (AMD EPYC, Intel Xeon).", "r²SCAN+rVV10 elastic constants in VASP, 6 runs (96 to 104 atoms): 2,259 to 4,812 s each on 16 vCPUs (AMD EPYC, Intel Xeon).", "HSE06 levels in VASP, 4 runs (96 to 104 atoms): 327 to 448 s each on 16 vCPUs (AMD EPYC).", "r²SCAN optical spectrum in VASP, 4 runs (96 to 104 atoms): 1,641 to 2,701 s each on 16 vCPUs (AMD EPYC)."]}